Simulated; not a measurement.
{"formula": "CaSn4Se5", "space_group": "Immm", "property": "infrared spectrum", "method": {"name": "r²SCAN+rVV10, from the harmonic vibrations at Γ and the Born charges, with the response to a field in r²SCAN", "program": "dft", "known_error": "In our tests of r²SCAN on 200 measured infrared and Raman lines of 41 crystals, half of the frequencies were within 1.6% and nine in ten within 7%, soft ones worst, but no intensity was compared with a measurement."}, "notes": ["By symmetry, the optical modes are 4Ag + 4B2g + 4B3g, seen in Raman spectra alone; and 5B1u + 5B2u + 5B3u, seen in infrared spectra alone.", "Only a few kinds of bond are examined in naming a mode's motion, so it may also stretch others.", "The lines are at their harmonic, transverse frequencies, and a negative one is imaginary. Stability away from Γ wasn't calculated. Intensities are areas, averaged over directions and for a mole of the formula as it's written. A relative one has the largest as 100, and is null where symmetry forbids the line. Brackets give the direction of the field that is absorbed. Only the main shares of the kinetic energy are given.", "The values leave out spin–orbit coupling."], "caution": "Some of these results are doubtful; see the notes after them.", "structure": {"cell": {"a": 4.233, "b": 5.978, "c": 21.226}, "sites": [["Ca", "2a", 0, 0, 0], ["Sn", "4i", 0, 0, 0.2006], ["Sn", "4i", 0, 0, 0.4007], ["Se", "2d", 0.5, 0, 0.5], ["Se", "4j", 0.5, 0, 0.0978], ["Se", "4j", 0.5, 0, 0.2999]], "relaxed_in": "r²SCAN+rVV10", "starting_structure": "a calculated one from the Alexandria database"}, "values": {"infrared_active_lines": 15, "strongest_line_cm-1": null}, "ground_state": {"method": "r²SCAN+rVV10", "program": "dft", "energy_above_hull_meV_per_atom": 51, "magnetic_order": "none"}, "notes_on_the_results": {"notes": ["In r²SCAN+rVV10 the least direct gap is only 0.25 eV, under our limit of 0.3 eV, below which the response to a field may not be converged. So the spectrum's numbers are only as calculated, and the instability is unsure too. None but the number of lines counts as a value.", "The mode at 30i cm⁻¹ would give the strongest line if its frequency were real. The second strongest line, at 17 cm⁻¹, is 93% as strong as the strongest, so a small error could make them change places.", "The Born charges, as means over directions and each element's atoms, are 2.40 for Ca, 5.37 for Sn and −4.78 for Se. A line's dipole needn't follow from the mean Born charges, since their principal values run from 1.62 to 3.36 for Ca, from 4.05 to 6.16 for Sn and from −6.20 to −1.69 for Se.", "An imaginary frequency means that in r²SCAN+rVV10 the crystal would distort along that vibration. Moving the atoms along the vibration at 30i cm⁻¹ would lower the space group to Imm2.", "The highest longitudinal wave lies at 208 cm⁻¹.", "The remaining notes are on the crystal's structure and ground state.", "In r²SCAN+rVV10, a gap as narrow as this crystal's is often half the real one, or less."]}, "run_times": {"this_property": ["r²SCAN+rVV10 finite-difference Γ-point phonons with their ground state, 2 runs (10 atoms): 3.7 min (200 k-points) and 5.1 min (560 k-points) on 16 vCPUs (Intel Xeon).", "r²SCAN DFPT permittivity and Born charges with their ground state (10 atoms, 200 k-points, 11×11×11 k-mesh for the density and further k-points of its own for the field's response): 6.3 min on 16 vCPUs (Intel Xeon).", "Together these used 4.0 vCPU-hours."]}}